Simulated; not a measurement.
{"material": "amorphous Si₅₆Y₃₁B₁₃ oxide", "family": "silicate glasses and oxynitrides", "design": {"base": "Si", "second": "Y", "second_percent": 31, "third": "B", "third_percent": 13, "fourth": null, "fourth_percent": 0, "nitrogen": 0}, "nominal_atomic_percent": {"B": 4.68, "O": 64.03, "Si": 20.14, "Y": 11.15}, "method": "One cell of this glass, which learned potentials quenched from the melt and DFT then relaxed. One cell's values scatter about the glass's. Springs kept the hot anions from pairing. So fast a quench leaves more disorder than a real glass has, and the composition may really crystallise or unmix. VASP then calculated the cells in r²SCAN+rVV10 at one k-point, without spin. A cell counts as relaxed if no force is over 0.15 eV/Å. A learned potential proposes how the ions follow a strain or a field, and directions in which it slides are pinned. That can leave one cell's modulus a fifth too high. The moduli are Voigt's averages, an upper bound. Neighbours are counted within 1.32 times the cation's usual distance to its three nearest anions, and their means are over the cations. The mean bond length averages each kind of bond's median. The formation energy is from the elements' crystals and molecules, whose runs had their own cutoff and k-meshes, with no correction. The electrons' responses are plain r²SCAN's. The spectrum is of independent electrons on a finer mesh, with the empty bands raised by HSE06's shift. Tauc's line is fitted where α is 30,000 to 200,000 per cm, and no gap is given where it ends well below the cells' lowest transitions. The index is at 633 nm, from ε∞ in a finite field, with that spectrum's dispersion.", "check_against_measurements": {"summary": "Against measurements on dense films and bulk glasses of oxides and oxynitrides, this method's mean error, and its root-mean-square error in a change, were: density 1% low and 5% (45 cases); Young's modulus 18% low and 21% (29 cases); index 1% high and 3% (34 cases); dielectric constant κ 3% low and 37% (76 cases); Tauc gap 13% low and 23% (31 cases, and 1 with no value). Over amorphous materials of all sorts, they were 1% high and 2% for 50 bond lengths, and 1% high and 13% for 53 coordination numbers. No formation energy or thermal conductivity was compared.", "properties": {"density": {"bar": "met", "least_change_taken_as_resolved": "12%"}, "Young's modulus": {"bar": "missed, with an error in a change of 21% (23% among films), against a bar of 11% and 64% for predicting no change", "least_change_taken_as_resolved": "26%"}, "refractive index": {"bar": "missed, with an error in a change of 4.1% among films, against a bar of 3.5% and 19% for predicting no change", "least_change_taken_as_resolved": "7%"}, "dielectric constant κ": {"bar": "missed, with an error in a change of 37% (45% among films), against a bar of 15% and 90% for predicting no change", "least_change_taken_as_resolved": "57%"}, "Tauc gap": {"bar": "missed, with an error in a change of 23%, against a bar of 9% and 39% for predicting no change", "least_change_taken_as_resolved": "26%"}, "mean bond length": {"bar": "missed, with an error in a change of 2.7% among films, against a bar of 2% and 22% for predicting no change", "least_change_taken_as_resolved": "4%"}, "mean coordination number": {"bar": "missed, with an error in a change of 13% (15% among films), against a bar of 10% and 69% for predicting no change", "least_change_taken_as_resolved": "17%"}}}, "atoms_in_the_cell": {"B": 4, "O": 66, "Si": 21, "Y": 12}, "density_g_per_cm3": 3.359, "youngs_modulus_gpa": 86.464, "mean_coordination": 4.649, "mean_bond_length_angstrom": 1.902, "formation_energy_ev_per_atom": -3.234, "static_dielectric_constant": 7.241, "refractive_index": 1.667, "tauc_gap_ev": 6.781, "bulk_modulus_gpa": 68.387, "shear_modulus_gpa": 33.532, "electronic_dielectric_constant": 2.736, "hse06_gap_between_levels_at_gamma_ev": 5.96, "failures": [], "structure_from_the_learned_potential": {"cubic_cell_side_angstrom": 11.13, "positions_angstrom": {"B": [[2.061, 0.765, 0.918], [8.977, 9.621, 6.347], [4.606, 9.486, 0.711], [7.033, 9.697, 7.801]], "O": [[2.591, 2.106, 7.221], [3.413, 1.226, 0.85], [8.062, 2.457, 10.27], [2.609, 7.687, 9.68], [8.66, 7.816, 2.663], [10.283, 9.782, 9.944], [6.759, 4.554, 5.79], [5.415, 10.014, 1.757], [1.779, 5.894, 7.837], [5.183, 7.16, 7.065], [11.075, 4.076, 3.738], [2.883, 3.966, 5.335], [1.503, 0.284, 10.906], [4.484, 0.631, 5.538], [9.785, 0.516, 4.593], [3.75, 5.343, 9.297], [9.282, 4.149, 5.616], [7.25, 8.52, 8.477], [0.31, 3.18, 9.746], [5.604, 3.656, 10.23], [6.388, 6.692, 2.01], [4.135, 5.284, 0.767], [1.425, 9.058, 3.235], [1.307, 6.01, 2.664], [0.482, 3.327, 6.279], [7.73, 10.045, 6.667], [9.255, 9.178, 5.082], [6.091, 6.16, 10.357], [6.602, 7.54, 4.564], [3.764, 7.726, 2.996], [5.154, 8.235, 0.177], [0.006, 4.201, 1.123], [5.963, 10.471, 8.155], [9.705, 4.991, 10.085], [7.584, 3.0, 3.846], [1.511, 0.869, 2.123], [7.796, 10.984, 1.089], [2.189, 10.289, 5.747], [2.305, 3.66, 2.473], [3.764, 1.316, 9.337], [1.223, 8.124, 6.745], [1.066, 10.314, 8.302], [7.855, 7.717, 11.105], [10.405, 0.976, 8.494], [0.185, 5.916, 5.689], [1.226, 5.559, 10.427], [10.337, 6.842, 8.016], [1.848, 1.676, 4.673], [5.914, 1.244, 2.689], [4.999, 3.558, 3.193], [7.718, 4.753, 8.207], [3.45, 10.484, 3.545], [7.434, 10.467, 3.574], [3.134, 9.373, 1.151], [11.079, 8.197, 0.874], [9.973, 9.682, 7.267], [8.103, 5.568, 3.731], [5.846, 1.287, 11.013], [6.907, 3.282, 1.338], [7.312, 2.323, 7.396], [10.058, 9.965, 2.751], [4.448, 10.279, 10.611], [4.59, 9.021, 5.375], [4.352, 6.234, 4.938], [3.405, 9.528, 7.827], [5.166, 3.649, 7.51]], "Si": [[6.661, 10.957, 2.202], [5.214, 7.513, 5.445], [7.434, 6.985, 3.269], [11.124, 4.498, 10.655], [6.373, 2.825, 2.786], [2.978, 9.05, 2.762], [1.982, 9.49, 7.171], [9.012, 10.397, 3.948], [6.682, 2.677, 10.985], [10.852, 4.376, 5.299], [1.99, 2.742, 5.873], [4.376, 0.767, 10.701], [7.932, 4.312, 4.715], [2.301, 6.145, 9.413], [6.762, 3.838, 7.27], [3.783, 10.386, 5.157], [4.86, 5.045, 10.532], [10.518, 10.506, 8.531], [0.485, 6.717, 7.104], [6.4, 7.227, 0.471], [0.907, 4.452, 2.457]], "Y": [[10.926, 7.666, 2.906], [4.931, 8.567, 8.921], [3.885, 5.22, 6.793], [5.088, 1.345, 7.5], [9.131, 9.35, 0.744], [3.461, 1.908, 3.152], [8.458, 6.607, 9.124], [0.656, 11.104, 3.924], [1.502, 1.534, 9.009], [1.339, 9.155, 10.757], [9.236, 2.983, 8.71], [3.681, 5.55, 2.882]]}}, "structure_relaxed_by_dft": {"cubic_cell_side_angstrom": 11.085, "positions_angstrom": {"B": [[2.035, 0.764, 0.916], [8.967, 9.553, 6.291], [4.557, 9.427, 0.712], [7.032, 9.67, 7.766]], "O": [[2.625, 2.113, 7.186], [3.398, 1.214, 0.858], [8.073, 2.411, 10.202], [2.612, 7.671, 9.602], [8.615, 7.804, 2.639], [10.221, 9.756, 9.876], [6.711, 4.554, 5.762], [5.369, 9.943, 1.764], [1.76, 5.838, 7.819], [5.165, 7.153, 7.05], [11.011, 4.03, 3.743], [2.856, 3.983, 5.292], [1.478, 0.292, 10.852], [4.473, 0.667, 5.474], [9.709, 0.495, 4.622], [3.736, 5.302, 9.268], [9.238, 4.127, 5.639], [7.243, 8.493, 8.448], [0.334, 3.186, 9.692], [5.61, 3.616, 10.185], [6.351, 6.643, 2.022], [4.126, 5.233, 0.773], [1.381, 9.025, 3.248], [1.267, 5.979, 2.671], [0.485, 3.321, 6.295], [7.724, 9.985, 6.618], [9.237, 9.09, 5.025], [6.073, 6.119, 10.319], [6.602, 7.515, 4.562], [3.721, 7.689, 2.971], [5.097, 8.17, 0.186], [11.067, 4.158, 1.126], [5.974, 10.457, 8.132], [9.662, 4.98, 10.047], [7.564, 2.972, 3.85], [1.482, 0.867, 2.121], [7.742, 10.953, 1.105], [2.183, 10.263, 5.719], [2.285, 3.635, 2.463], [3.758, 1.326, 9.308], [1.276, 8.081, 6.724], [1.081, 10.264, 8.278], [7.805, 7.707, 11.076], [10.382, 0.983, 8.4], [0.177, 5.9, 5.667], [1.221, 5.564, 10.421], [10.309, 6.846, 7.997], [1.823, 1.676, 4.663], [5.867, 1.231, 2.691], [4.993, 3.555, 3.185], [7.684, 4.754, 8.173], [3.418, 10.45, 3.512], [7.365, 10.392, 3.582], [3.08, 9.337, 1.138], [11.027, 8.175, 0.859], [9.978, 9.635, 7.192], [8.102, 5.543, 3.721], [5.841, 1.262, 10.982], [6.924, 3.243, 1.335], [7.285, 2.325, 7.351], [9.992, 9.965, 2.712], [4.424, 10.227, 10.568], [4.593, 9.01, 5.333], [4.34, 6.225, 4.92], [3.443, 9.551, 7.778], [5.133, 3.646, 7.498]], "Si": [[6.603, 10.896, 2.211], [5.207, 7.501, 5.427], [7.414, 6.954, 3.262], [11.079, 4.484, 10.619], [6.358, 2.806, 2.78], [2.927, 9.013, 2.751], [2.009, 9.463, 7.146], [8.949, 10.342, 3.93], [6.7, 2.64, 10.934], [10.804, 4.355, 5.3], [1.989, 2.747, 5.85], [4.365, 0.762, 10.669], [7.904, 4.291, 4.711], [2.297, 6.117, 9.386], [6.724, 3.839, 7.245], [3.773, 10.366, 5.12], [4.851, 4.996, 10.491], [10.486, 10.468, 8.463], [0.496, 6.694, 7.08], [6.36, 7.183, 0.484], [0.88, 4.415, 2.458]], "Y": [[10.857, 7.627, 2.894], [4.931, 8.545, 8.896], [3.867, 5.21, 6.766], [5.062, 1.343, 7.459], [9.092, 9.352, 0.716], [3.446, 1.893, 3.147], [8.428, 6.589, 9.105], [0.619, 11.078, 3.92], [1.513, 1.543, 8.959], [1.322, 9.118, 10.691], [9.219, 2.972, 8.62], [3.655, 5.511, 2.887]]}}, "run_times": ["melt and quench on the learned potential PET-MAD-S 1.6 (with VASP's single points, to correct its pressure), 6 runs (100 to 103 atoms): 4,275 to 7,660 s each on 4 vCPUs (AMD EPYC).", "r²SCAN+rVV10 relaxation in VASP, 6 runs (100 to 103 atoms): 243 to 748 s each on 16 vCPUs (AMD EPYC, Intel Xeon).", "r²SCAN response to a field in VASP, 4 runs (100 to 103 atoms): 1,514 to 2,428 s each on 16 vCPUs (AMD EPYC).", "r²SCAN+rVV10 force constants in VASP, 4 runs (100 to 103 atoms): 514 to 648 s each on 16 vCPUs (AMD EPYC).", "r²SCAN+rVV10 elastic constants in VASP, 6 runs (100 to 103 atoms): 667 to 1,848 s each on 16 vCPUs (AMD EPYC, Intel Xeon).", "HSE06 levels in VASP, 4 runs (100 to 103 atoms): 134 to 267 s each on 16 vCPUs (AMD EPYC, Intel Xeon).", "r²SCAN optical spectrum in VASP, 4 runs (100 to 103 atoms): 650 to 1,662 s each on 16 vCPUs (AMD EPYC, Intel Xeon)."]}